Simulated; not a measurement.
{"formula": "HfNiSn", "space_group": "F-43m", "property": "an error bar on a formation energy", "method": {"name": "BEEF-vdW's ensemble, starting from the crystal as relaxed in r²SCAN", "program": "VASP 6.6.1", "settings": {"compare": "elements"}, "run_in": "BEEF-vdW", "as_run": ["Energies in BEEF-vdW, by VASP. Each spread is one standard deviation over its ensemble of functionals, with the structures and densities held.", "The crystal was relaxed again in BEEF-vdW, without spin, as its ground state had no moments, and its volume grew by 3.1%."], "by_quantity": ["formation energy: BEEF-vdW, with its ensemble's spread"], "in_general": "The crystal, its elements and competing phases are relaxed in BEEF-vdW, a trained functional with an ensemble of variants (Wellendorff et al., 2012). Of our 124 nonmagnetic compounds, 65% had a measured enthalpy within one spread. BEEF-vdW's formation enthalpies were 0.18 eV per atom too shallow for insulators, 0.12 for carbides, nitrides and borides, and about right for intermetallics. The spread misses errors that all variants share, as in NiO. VASP gives the energies, their parts, forces and stresses, and ASE makes the ensemble's members from the parts. Our own scripts step the structures to their minima, take differences between phases, and work out the members' spread and shares."}, "notes": ["Energies in BEEF-vdW, by VASP. Each spread is one standard deviation over its ensemble of functionals, with the structures and densities held.", "It wasn't set against any competing phase."], "structure": {"cell": {"a": 6.077}, "sites": [["Hf", "4a", 0, 0, 0], ["Ni", "4c", 0.25, 0.25, 0.25], ["Sn", "4b", 0.5, 0.5, 0.5]], "relaxed_in": "r²SCAN", "starting_structure": "a calculated one from the Materials Project"}, "values": {"formation_energy_in_BEEF-vdW_in_eV_per_atom": -0.563, "spread_of_the_formation_energy_over_BEEF-vdW's_ensemble_in_eV_per_atom": 0.109}, "notes_on_the_results": {"notes": ["The crystal was relaxed again in BEEF-vdW, without spin, as its ground state had no moments, and its volume grew by 3.1%.", "Formation energy: −0.563 eV per atom, with a spread of 0.109, from hcp Hf (space group P6_3/mmc), ferromagnetic fcc Ni (space group Fm-3m) and grey Sn (space group Fd-3m)."], "on_the_method": {"uncertainty_of_the_calculation": {"formation energy": "0.11 eV per atom"}}}, "run_times": {"this_calculation": ["VASP, BEEF-vdW single point, 3 runs (3 atoms): from 14 s (5×5×5 k-mesh, light settings) to 29 s (7×7×7 k-mesh) on 16 vCPUs (AMD EPYC), summing to 65 s.", "The learned potential PET-OMat, finite-difference Hessian to precondition DFT's relaxation (3 atoms): 10 s on 4 vCPUs (AMD EPYC).", "VASP, BEEF-vdW relaxation (3 atoms, 6×6×6 k-mesh, 3 steps): 60 s on 16 vCPUs (AMD EPYC).", "VASP, BEEF-vdW single point with its error ensemble, 4 runs: from 26 s (3 atoms, 7×7×7 k-mesh) to 77 s (2 atoms, 3,179 k-points) on 16 vCPUs (AMD EPYC), summing to 2.9 min.", "Together these used 80 vCPU-minutes."]}}